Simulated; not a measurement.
{"formula": "CdGeAs2", "space_group": "I-42d", "property": "the band gap in LAK, TASK, mTASK or HLE17, semilocal stand-ins for a hybrid", "method": {"name": "a meta-GGA made for gaps, starting from the crystal as relaxed in r²SCAN+rVV10", "program": "VASP 6.6.1", "settings": {"functional": "mTASK"}, "run_in": "mTASK", "in_general": "Each meta-GGA is self-consistent on the ground state's structure and magnetic order, without spin–orbit coupling. In our tests against measured gaps, mean errors for s–p semiconductors and wide-gap insulators were: TASK +0.1 and −0.5 eV, mTASK +0.4 and +0.5, LAK −0.2 and −2.4, HLE17 −0.3 and −1.7, and r²SCAN −0.6 and −2.5. All were low for oxides with empty d shells, and TASK averaged −0.7 in oxides and fluorides. VASP gives the levels, and our own scripts find the band edges. Any check in GPAW calls Libxc through a wrapper of our own for LAK and HLE17, and makes some of its PAW files afresh."}, "values": {"band_gap_in_mTASK_in_eV": 0.68, "excess_of_the_least_direct_gap_over_the_band_gap_in_mTASK_in_eV": 0}, "structure": {"cell": {"a": 5.956, "c": 11.243}, "sites": [["Cd", "4a", 0, 0, 0], ["Ge", "4b", 0, 0, 0.5], ["As", "8d", 0.2784, 0.25, 0.125]], "relaxed_in": "r²SCAN+rVV10", "starting_structure": "a calculated one from the Materials Project"}, "notes_on_the_results": {"notes": ["Band gap in mTASK, by VASP, on the structure that r²SCAN+rVV10 gave: 0.68 eV, direct, at Γ.", "Band gap in r²SCAN+rVV10 itself, by our DFT code in the ground state: 0.16 eV, direct, at Γ."]}, "run_times": {"this_calculation": ["VASP, mTASK ground state and band-edge search (8 atoms, 5×5×5 k-mesh): 3.0 min on 16 vCPUs (AMD EPYC)."]}}